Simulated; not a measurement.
{"formula": "Na2Y(CO3)F3", "space_group": "Pbca", "property": "effective masses", "method": {"name": "r²SCAN without spin–orbit coupling or phonons, as the bare bands' conductivity masses, averaged over each edge's carriers at 300 K", "program": "The DFT code and BoltzTraP2 26.3.1", "known_error": "We have no test on bands as narrow as its holes', whose masses depend strongly on the functional, and whose real carriers often hop as small polarons, while in our tests the electrons' masses of 12 semiconductors were 8% off HSE06's."}, "notes": ["A carrier's mass is the harmonic mean over directions.", "The distance to the next band is the least at one k-point, among the states within 0.1 eV of the edge.", "A density-of-states mass gives the effective density of states at 300 K, and can lie under the conductivity mass where a band isn't parabolic.", "Values are capped at 50 mₑ. A heavier mass is only rough, and the interpolation's noise can make it far too light.", "The remaining notes are on the crystal's structure and ground state.", "The gap in r²SCAN is typically 20 to 30% too narrow, by our tests."], "caution": "Some of these results are doubtful; see the notes after them.", "values": {"electron_mass_mₑ": 0.75, "electron_masses_by_direction_mₑ": {"along c": 0.63, "along b": 0.7, "along a": 1.0}, "electron_density_of_states_mass_mₑ": 0.74, "effective_density_of_conduction_states_at_300_K_per_cm3": 1.6e+19, "conduction_bottom_at": "Γ", "distance_to_the_next_conduction_band_eV": 0.29, "hole_mass_mₑ": 37, "hole_masses_by_direction_mₑ": {"along c": 24, "along b": 33, "along a": "over 50"}, "hole_density_of_states_mass_mₑ": 16, "effective_density_of_valence_states_at_300_K_per_cm3": 1.5e+21, "valence_top_at": "Γ", "distance_to_the_next_valence_band_eV": 0.0}, "structure": {"cell": {"a": 6.439, "b": 10.62, "c": 14.033}, "sites": [["Na", "8c", 0.0543, 0.0065, 0.1059], ["Na", "8c", 0.2352, 0.7213, 0.756], ["Y", "8c", 0.0035, 0.1842, 0.4856], ["C", "8c", 0.0041, 0.518, 0.1756], ["O", "8c", 0.0011, 0.0615, 0.7422], ["O", "8c", 0.0505, 0.1336, 0.3147], ["O", "8c", 0.0697, 0.0129, 0.5901], ["F", "8c", 0.1529, 0.6253, 0.479], ["F", "8c", 0.1954, 0.22, 0.102], ["F", "8c", 0.2073, 0.1599, 0.9203]], "relaxed_in": "r²SCAN", "starting_structure": "a calculated one from the Materials Project"}, "ground_state": {"method": "r²SCAN", "program": "dft", "energy_above_hull_meV_per_atom": 0, "magnetic_order": "none"}, "notes_on_the_results": {"notes": ["Holes, whose edge lies at Γ: 24.2 mₑ along c, 33.1 along b and 96 along a, with a harmonic mean of 36.6. Their density-of-states mass, with all bands and valleys, is 15.5 mₑ. At the edge's own wavevector, the next band lies 0.05 eV lower. Among the states within 0.1 eV of the edge, that vertical distance falls to zero.", "A check of the slopes at some points suggests that the interpolation makes the holes about 12% too heavy."]}, "run_times": {"this_property": ["r²SCAN single point with band energies, 6 runs (80 atoms, 12 k-points): from 24 s (bands at 18 k-points) to 10 min (bands at 320 k-points) on 16 vCPUs, summing to 17 min.", "BoltzTraP2, band interpolation and Boltzmann transport (80 atoms, 14 bands, 217 irreducible k-points): 12 s on 4 vCPUs (AMD EPYC).", "Together these used 4.6 vCPU-hours."]}}